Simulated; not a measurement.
{"formula": "Ba4OSe3", "space_group": "Pmm2", "property": "band gap", "method": {"name": "HSE06, without phonons or spin–orbit coupling, but for the values that name the coupling", "program": "dft", "known_error": "In our tests on 150 semiconductors to which it gave 1 to 4 eV, HSE06 missed the measured gap by 0.3 eV on average, and was up to about 1 eV too narrow in ionic ones."}, "notes": ["In our tests on 16 gaps under 4 eV, HSE06 with the coupling was 0.2 eV narrower than measured on average, and it can be 1 eV narrower in an ionic crystal."], "structure": {"cell": {"a": 4.442, "b": 9.029, "c": 6.563}, "sites": [["Ba", "1a", 0, 0, 0], ["Ba", "1b", 0, 0.5, 0.0693], ["Ba", "2h", 0.5, 0.2184, 0.5637], ["O", "1a", 0, 0, 0.6225], ["Se", "1b", 0, 0.5, 0.5705], ["Se", "2h", 0.5, 0.2449, 0.0714]], "relaxed_in": "r²SCAN+rVV10", "starting_structure": "a calculated one from the Open Quantum Materials Database"}, "values": {"band_gap_eV": 2.75, "gap_type": "direct", "valence_top_at": "Γ", "conduction_bottom_at": "Γ", "least_direct_gap_eV": 2.75, "band_gap_with_spin_orbit_eV": 2.69}, "ground_state": {"method": "r²SCAN+rVV10", "program": "dft", "energy_above_hull_meV_per_atom": 119, "band_gap_eV": 2.22, "magnetic_order": "none"}, "notes_on_the_results": {"notes": ["The gap with spin–orbit coupling is HSE06's, less the 0.06 eV that the coupling takes from the gap in r²SCAN on this structure.", "The remaining notes are on the crystal's structure and ground state.", "The crystal's relaxation began in space group Pm with 8 atoms in the primitive cell, and ended within 0.03 Å of the higher symmetry of space group Pmm2."]}, "run_times": {"this_property": ["HSE06 single point with band energies (8 atoms, 36 k-points, bands at 8 k-points): 28 s on 16 vCPUs (AMD EPYC).", "r²SCAN single point, 2 runs (8 atoms): 9 s (36 k-points) and 21 s (144 k-points) on 4 vCPUs (AMD EPYC).", "r²SCAN single point with band energies, 2 runs (8 atoms, 36 k-points): 14 s (bands at 13 k-points) and 26 s (bands at 99 k-points) on 4 vCPUs (AMD EPYC).", "r²SCAN+SOC single point with band energies (8 atoms, 36 k-points, with a search for the band edges over many further k-points): 40 s on 16 vCPUs (AMD EPYC).", "Together these used 23 vCPU-minutes.", "Of these, the runs added for a study of the band edges with spin–orbit coupling (methods run: r²SCAN, r²SCAN+SOC) used 15 vCPU-minutes.", "A calculation may also rest on runs that weren't added for it."]}}